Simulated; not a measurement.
{"material": "amorphous Si₈₂Al₁₁B₇ oxynitride with 80% N", "family": "silicate glasses and oxynitrides", "design": {"base": "Si", "second": "Al", "second_percent": 11, "third": "B", "third_percent": 7, "fourth": null, "fourth_percent": 0, "nitrogen": 80}, "nominal_atomic_percent": {"Al": 4.65, "B": 2.96, "N": 46.16, "O": 11.54, "Si": 34.68}, "method": "One cell of this glass, which learned potentials quenched from the melt and DFT then relaxed. One cell's values scatter about the glass's. Springs kept the hot anions from pairing. So fast a quench leaves more disorder than a real glass has, and the composition may really crystallise or unmix. VASP then calculated the cells in r²SCAN+rVV10 at one k-point, without spin. A cell counts as relaxed if no force is over 0.15 eV/Å. A learned potential proposes how the ions follow a strain or a field, and directions in which it slides are pinned. That can leave one cell's modulus a fifth too high. The moduli are Voigt's averages, an upper bound. Neighbours are counted within 1.32 times the cation's usual distance to its three nearest anions, and their means are over the cations. The mean bond length averages each kind of bond's median. The formation energy is from the elements' crystals and molecules, whose runs had their own cutoff and k-meshes, with no correction. The electrons' responses are plain r²SCAN's. The spectrum is of independent electrons on a finer mesh, with the empty bands raised by HSE06's shift. Tauc's line is fitted where α is 30,000 to 200,000 per cm, and no gap is given where it ends well below the cells' lowest transitions. The index is at 633 nm, from ε∞ in a finite field, with that spectrum's dispersion.", "check_against_measurements": {"summary": "Against measurements on dense films and bulk glasses of oxides and oxynitrides, this method's mean error, and its root-mean-square error in a change, were: density 1% low and 5% (45 cases); Young's modulus 18% low and 21% (29 cases); index 1% high and 3% (34 cases); dielectric constant κ 3% low and 37% (76 cases); Tauc gap 13% low and 23% (31 cases, and 1 with no value). Over amorphous materials of all sorts, they were 1% high and 2% for 50 bond lengths, and 1% high and 13% for 53 coordination numbers. No formation energy or thermal conductivity was compared.", "properties": {"density": {"bar": "met", "least_change_taken_as_resolved": "12%"}, "Young's modulus": {"bar": "missed, with an error in a change of 21% (23% among films), against a bar of 11% and 64% for predicting no change", "least_change_taken_as_resolved": "26%"}, "refractive index": {"bar": "missed, with an error in a change of 4.1% among films, against a bar of 3.5% and 19% for predicting no change", "least_change_taken_as_resolved": "7%"}, "dielectric constant κ": {"bar": "missed, with an error in a change of 37% (45% among films), against a bar of 15% and 90% for predicting no change", "least_change_taken_as_resolved": "45%"}, "Tauc gap": {"bar": "missed, with an error in a change of 23%, against a bar of 9% and 39% for predicting no change", "least_change_taken_as_resolved": "26%"}, "mean bond length": {"bar": "missed, with an error in a change of 2.7% among films, against a bar of 2% and 22% for predicting no change", "least_change_taken_as_resolved": "4%"}, "mean coordination number": {"bar": "missed, with an error in a change of 13% (15% among films), against a bar of 10% and 69% for predicting no change", "least_change_taken_as_resolved": "17%"}}}, "caution": "Some of these results are doubtful; see the notes after them.", "atoms_in_the_cell": {"Al": 5, "B": 3, "N": 48, "O": 12, "Si": 36}, "density_g_per_cm3": 2.946, "youngs_modulus_gpa": 215.834, "mean_coordination": 4.045, "mean_bond_length_angstrom": 1.729, "formation_energy_ev_per_atom": -1.408, "static_dielectric_constant": 8.229, "refractive_index": 1.963, "tauc_gap_ev": 4.198, "bulk_modulus_gpa": 137.431, "shear_modulus_gpa": 87.153, "electronic_dielectric_constant": 3.747, "hse06_gap_between_levels_at_gamma_ev": 3.814, "failures": [], "structure_from_the_learned_potential": {"cubic_cell_side_angstrom": 10.488, "positions_angstrom": {"Al": [[6.826, 5.801, 8.596], [8.47, 8.38, 9.037], [8.794, 0.453, 7.626], [3.003, 10.105, 7.613], [6.788, 5.047, 1.419]], "B": [[4.059, 5.16, 2.515], [3.714, 0.224, 1.807], [3.954, 9.013, 3.533]], "N": [[8.339, 2.401, 3.326], [5.057, 5.932, 1.888], [1.14, 0.62, 0.395], [0.502, 5.756, 0.718], [1.493, 9.538, 8.963], [5.775, 6.232, 4.997], [1.314, 5.434, 6.026], [6.992, 10.297, 7.577], [7.583, 8.325, 5.183], [7.456, 7.441, 2.689], [3.393, 8.04, 4.52], [3.181, 9.985, 2.888], [10.146, 3.71, 6.892], [8.706, 4.225, 1.531], [7.918, 2.169, 8.257], [8.908, 6.307, 5.574], [4.567, 4.138, 3.446], [2.905, 3.979, 7.893], [3.651, 6.525, 6.969], [5.123, 1.857, 7.381], [3.55, 5.993, 9.953], [4.185, 1.869, 4.748], [4.391, 1.538, 1.854], [1.54, 2.495, 5.893], [1.735, 7.89, 0.691], [6.042, 0.705, 10.052], [2.24, 2.457, 3.229], [2.623, 5.212, 2.183], [10.001, 8.542, 1.988], [6.582, 5.968, 10.344], [6.627, 0.65, 4.951], [10.397, 4.481, 3.919], [9.258, 1.119, 5.78], [0.669, 3.225, 1.484], [5.431, 8.979, 3.418], [2.707, 1.239, 8.464], [7.431, 4.998, 3.645], [9.518, 8.644, 7.499], [5.216, 8.225, 0.52], [10.485, 1.189, 8.019], [4.55, 9.259, 8.448], [2.519, 0.028, 5.782], [7.129, 7.6, 7.893], [6.416, 3.153, 1.161], [7.272, 9.527, 1.335], [8.776, 10.077, 3.53], [1.685, 8.321, 6.593], [3.538, 10.208, 0.427]], "O": [[5.402, 4.962, 8.081], [9.429, 7.515, 10.123], [1.099, 6.838, 8.348], [8.526, 1.41, 0.786], [4.419, 2.848, 9.816], [6.257, 3.352, 5.432], [5.281, 8.737, 6.07], [0.767, 8.929, 4.271], [0.503, 0.697, 2.921], [9.876, 3.669, 9.596], [8.207, 4.971, 8.073], [8.589, 10.068, 9.538]], "Si": [[8.909, 3.565, 8.264], [7.432, 6.714, 4.331], [2.563, 1.507, 4.976], [0.654, 8.41, 7.951], [6.005, 8.95, 7.603], [10.412, 9.717, 3.192], [7.915, 2.614, 1.654], [1.569, 3.918, 6.819], [5.273, 2.131, 0.5], [4.489, 7.201, 5.591], [1.196, 0.822, 9.108], [6.121, 8.363, 1.978], [2.22, 6.163, 0.679], [1.159, 1.637, 1.798], [0.048, 7.443, 0.786], [0.003, 1.969, 6.494], [2.004, 9.503, 0.184], [3.896, 5.391, 8.302], [8.29, 1.005, 4.402], [6.488, 1.293, 8.275], [1.39, 4.052, 2.837], [1.963, 6.708, 6.925], [10.156, 5.121, 5.561], [8.441, 7.71, 6.504], [4.014, 2.546, 3.206], [8.837, 4.063, 3.295], [4.847, 9.626, 10.074], [5.584, 1.882, 5.682], [6.335, 9.431, 4.811], [10.155, 4.275, 0.566], [3.776, 2.495, 8.344], [5.921, 4.594, 4.435], [7.649, 0.188, 0.207], [5.045, 6.513, 0.284], [2.108, 9.024, 5.131], [8.391, 8.849, 2.402]]}}, "structure_relaxed_by_dft": {"cubic_cell_side_angstrom": 10.481, "positions_angstrom": {"Al": [[6.825, 5.795, 8.59], [8.46, 8.371, 9.026], [8.785, 0.438, 7.633], [2.975, 10.082, 7.604], [6.783, 5.042, 1.432]], "B": [[4.06, 5.156, 2.519], [3.711, 0.216, 1.79], [3.932, 8.982, 3.508]], "N": [[8.34, 2.397, 3.318], [5.058, 5.926, 1.893], [1.14, 0.62, 0.417], [0.502, 5.749, 0.72], [1.48, 9.528, 8.973], [5.774, 6.231, 4.995], [1.303, 5.433, 6.021], [6.974, 10.299, 7.569], [7.575, 8.324, 5.176], [7.457, 7.452, 2.684], [3.375, 8.014, 4.511], [3.165, 9.93, 2.832], [10.129, 3.707, 6.883], [8.7, 4.221, 1.523], [7.909, 2.179, 8.254], [8.899, 6.307, 5.558], [4.565, 4.139, 3.454], [2.899, 3.979, 7.886], [3.651, 6.508, 6.957], [5.111, 1.866, 7.377], [3.556, 5.98, 9.951], [4.181, 1.863, 4.75], [4.384, 1.533, 1.856], [1.531, 2.497, 5.894], [1.741, 7.876, 0.693], [6.033, 0.717, 10.04], [2.243, 2.464, 3.236], [2.623, 5.207, 2.186], [10.012, 8.541, 1.987], [6.588, 5.956, 10.339], [6.623, 0.652, 4.947], [10.394, 4.481, 3.91], [9.246, 1.111, 5.783], [0.68, 3.222, 1.483], [5.418, 8.972, 3.417], [2.685, 1.238, 8.449], [7.429, 5.006, 3.637], [9.512, 8.641, 7.487], [5.23, 8.225, 0.512], [10.463, 1.187, 8.024], [4.533, 9.244, 8.431], [2.514, 0.024, 5.771], [7.123, 7.597, 7.883], [6.408, 3.151, 1.159], [7.282, 9.539, 1.328], [8.779, 10.073, 3.526], [1.697, 8.321, 6.611], [3.541, 10.217, 0.402]], "O": [[5.405, 4.956, 8.07], [9.428, 7.528, 10.12], [1.092, 6.818, 8.344], [8.522, 1.423, 0.765], [4.39, 2.844, 9.818], [6.266, 3.348, 5.419], [5.275, 8.728, 6.058], [0.751, 8.901, 4.295], [0.533, 0.692, 2.962], [9.889, 3.662, 9.583], [8.219, 4.985, 8.077], [8.581, 10.063, 9.516]], "Si": [[8.908, 3.568, 8.257], [7.432, 6.718, 4.325], [2.56, 1.513, 4.99], [0.651, 8.398, 7.96], [5.994, 8.947, 7.596], [10.415, 9.704, 3.206], [7.91, 2.615, 1.647], [1.56, 3.919, 6.815], [5.261, 2.131, 0.501], [4.479, 7.19, 5.578], [1.184, 0.819, 9.113], [6.128, 8.379, 1.974], [2.226, 6.158, 0.686], [1.163, 1.634, 1.818], [0.056, 7.434, 0.789], [10.479, 1.961, 6.498], [2.007, 9.499, 0.204], [3.896, 5.385, 8.299], [8.286, 1.004, 4.398], [6.479, 1.309, 8.267], [1.39, 4.058, 2.838], [1.965, 6.699, 6.918], [10.143, 5.119, 5.555], [8.429, 7.707, 6.495], [4.019, 2.545, 3.209], [8.832, 4.063, 3.289], [4.839, 9.616, 10.053], [5.58, 1.882, 5.679], [6.325, 9.427, 4.806], [10.154, 4.263, 0.565], [3.756, 2.489, 8.339], [5.925, 4.598, 4.434], [7.642, 0.2, 0.192], [5.053, 6.507, 0.289], [2.107, 9.005, 5.133], [8.4, 8.854, 2.388]]}}, "notes_on_the_results": {"known_limit": "Over the 6 cells of amorphous Si₈₂Al₁₁B₇ oxynitride with 80% N, 4 of the 18 B atoms have only two neighbours. The learned potential's fast quench often leaves such atoms, so boron's coordination here, and the properties that depend on it, needn't be a real glass's."}, "run_times": ["melt and quench on the learned potential PET-MAD-S 1.6 (with VASP's single points, to correct its pressure), 6 runs (97 to 104 atoms): 7,798 to 9,230 s each on 4 vCPUs (AMD EPYC).", "r²SCAN+rVV10 relaxation in VASP, 6 runs (97 to 104 atoms): 205 to 11,922 s each on 16 vCPUs (AMD EPYC, Intel Xeon).", "r²SCAN response to a field in VASP, 4 runs (97 to 104 atoms): 356 to 1,085 s each on 16 vCPUs (AMD EPYC, Intel Xeon).", "r²SCAN+rVV10 force constants in VASP, 4 runs (97 to 104 atoms): 474 to 814 s each on 16 vCPUs (AMD EPYC, Intel Xeon).", "r²SCAN+rVV10 elastic constants in VASP, 6 runs (97 to 104 atoms): 443 to 4,934 s each on 16 vCPUs (AMD EPYC, Intel Xeon).", "HSE06 levels in VASP, 4 runs (97 to 104 atoms): 60 to 140 s each on 16 vCPUs (AMD EPYC, Intel Xeon).", "r²SCAN optical spectrum in VASP, 4 runs (97 to 104 atoms): 349 to 662 s each on 16 vCPUs (AMD EPYC, Intel Xeon)."]}